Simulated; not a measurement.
{"formula": "RbZr2(PO4)3", "space_group": "R-3c", "property": "point defect", "of": {"defect": "Er on Zr's site"}, "method": {"name": "r²SCAN supercell at one k-point, searched from several starting structures in PBEsol, corrected for its size, and set against HSE06's band edges, with the 4f electrons of Er held in the core, as many as Er³⁺ has", "program": "VASP 6.6.1, with our DFT code for the band edges and the permittivity, and pydefect 0.10.1 for the correction", "known_error": "This sort of defect wasn't checked systematically, but donors' levels deeper than 0.1 eV were 0.4 eV from measured ones on average, and anion vacancies' 0.6 eV; any level at which the 4f shell of Er gains or loses an electron is missing, and so is any charge that needs one, and localised holes were up to 0.8 eV too deep; formation energies were 0.5 eV off for Schottky and Frenkel pairs, nearly all in halides, and a like calculation of neutral oxygen vacancies was 0.8 eV off."}, "notes": ["Charges from +1 to −1 were calculated, in a supercell of 108 atoms whose images lie 9.6 Å apart. There, at one mean-value k-point, away from Γ, VASP relaxed nine defect structures with PBEsol, and then, with r²SCAN, the best at each charge that the defect held. A relaxation stops, often at its first step in the second functional, once it is predicted to gain under 4 meV more in the first or 8 meV in the second, and that gain is counted. One that runs out of steps may have up to 50 meV left. The size correction (after Kumagai and Oba) uses a static permittivity of 9.5 to 9.7 by axis.", "The 4f electrons of Er are held in the core, so any band edge, level or trapping that they would bring is left out.", "The remaining notes are on the crystal's structure and ground state.", "The gap in r²SCAN is typically 20 to 30% too narrow, by our tests."], "caution": "Some of these results are doubtful; see the notes after them.", "values": {"host_band_gap_eV": 6.33, "stable_charges": [0, -1], "further_charges_may_be_stable": true, "transition_levels": [{"charges": "0/-1", "above_valence_band_eV": 1.49, "below_conduction_band_eV": 4.83, "kind": "hole localised at the defect"}], "formation_energy_with_fermi_level_at_valence_band_top_eV": {"0": 1.81, "-1": 3.31}, "formation_energy_with_fermi_level_in_mid_gap_eV": 0.15, "growth_for_these_energies": {"favours_the_defect": "most", "chemical_potentials_from_elements_at_0_K_eV": {"Er": -10.4, "Zr": -10.45}, "in_equilibrium_with": ["O₂ gas at 1000 K and 1 bar", "solid ErPO₄ from the Materials Project", "solid RbErP₂O₇ from the Materials Project"]}, "unpaired_electrons_outside_4f_shells": {"0": 1, "-1": 0}, "capture_of_a_carrier": {"charge_before": 0, "captures": "electron", "zero_phonon_line_eV": 4.83, "relaxation_energy_eV": 1.52, "mean_phonon_energy_meV": 82, "huang_rhys_factor": null, "classical_barrier_to_nonradiative_capture_eV": 1.82, "emission_peak_if_radiative_eV": 3.32, "emission_width_at_300_K_eV": 0.87}}, "structure": {"cell": {"a": 8.707, "c": 24.529}, "sites": [["Rb", "6b", 0, 0, 0], ["Zr", "12c", 0, 0, 0.1511], ["P", "18e", 0.2848, 0, 0.25], ["O", "36f", 0.0262, 0.2017, 0.9004], ["O", "36f", 0.0548, 0.2143, 0.2009]], "relaxed_in": "r²SCAN", "starting_structure": "a calculated one from the Materials Cloud three-dimensional crystals database, as copied in the data set Massive Atomic Diversity"}, "ground_state": {"method": "r²SCAN", "program": "our DFT code", "energy_above_hull_meV_per_atom": 0, "magnetic_order": "none"}, "notes_on_the_results": {"notes": ["Aligned by the mean electrostatic potential, HSE06's valence-band top lies 0.81 eV below r²SCAN's, and its conduction-band bottom 0.38 eV above r²SCAN's, whose gap is 5.13 eV with the supercell's settings. Unless it is said below, a deep level stays put while those edges move, so its depth changes by that edge's shift.", "At the level (0/−1) the hole is localised on a single O (one with 1 Er, 1 P and 1 Rb neighbours). Its energy is taken from the orbital that it empties, in the distorted cell with that orbital filled, since r²SCAN would spread it out, and moves with the valence-band top from r²SCAN to HSE06. It isn't known whether the defect can turn positive, since no starting structure put a second hole into the first one's distortion.", "At a charge of −1, it has 6 O at 2.19 Å, where Zr had 6 O at 2.08 Å. At a charge of 0 the defect has the localised hole. 71% of its orbital is on one O, with 21% in all on two more O nearby. The first O's bond to P, of 1.50 Å, lengthens by 0.08 Å, its bond to Er, of 2.19 Å, lengthens by 0.21 Å, and its bond to Rb, of 2.88 Å, lengthens by 0.08 Å.", "At a charge of 0 the defect can capture an electron from the conduction-band bottom, which frees 4.83 eV. The atoms then move, by 4.5 amu^½ Å in mass-weighted distance, and give 1.52 eV to phonons, so the emission peaks at 3.32 eV. Of that relaxation, 0.39 eV is the correction for the cell's size, mostly for the ions' polarisation beyond it. The motion and its forces are only those within the cell. By the forces that set off that motion, the phonons' mean energy is 82 meV, and so the Huang–Rhys factor is 18. That makes the band 0.83 eV wide at half its height in the cold, and 0.87 eV at 300 K. The two states' parabolas cross 1.8 eV up, which is the classical barrier to capture without light. Any error in HSE06's gap passes into these energies. Stiff modes rule the phonons' mean energy, and far softer ones the atoms' motion, so that Huang–Rhys factor can't be trusted. This isn't the light of a transition within Er's own d or f shells, which wasn't calculated. The electron is taken from its band's edge, though by this method it first traps itself in this crystal, by 0.84 eV, which would lower the zero-phonon line by as much. In our tests in GaN, this method's emission peaks were 0.15 to 0.9 eV too low.", "By this method a hole also traps itself in the perfect crystal, by 0.80 eV, so no more than the rest of its depth binds it to the defect.", "O₂ is taken as no richer than at 1000 K and 1 bar, and all else is at 0 K. With the Fermi level less than 3.02 eV below the conduction-band bottom its energy is below zero, so it would form until it had pushed the Fermi level back.", "Only the nearest neighbours are listed, so longer bonds may be left out. HSE06 often makes so wide a gap too narrow, by a few tenths of an eV or, in the widest, by over 2 eV, so levels may lie further from one edge or both than is given, and one just inside the true gap may be missed. The edges' error also passes into the formation energies of charged states, and of those with a shallow or localised carrier."]}, "run_times": {"this_property": ["Our DFT code, r²SCAN single point (36 atoms, 25 k-points): 17 s on 4 vCPUs (Intel Xeon).", "Our DFT code, HSE06 single point with band energies (36 atoms, 16 k-points, bands at 2 k-points): 89 s on 16 vCPUs (AMD EPYC).", "Our DFT code, r²SCAN single point with band energies (36 atoms, 50 k-points, bands at 4 k-points): 13 s on 16 vCPUs (Intel Xeon).", "Our DFT code, r²SCAN DFPT Γ-point phonons, permittivity and Born charges with their ground state (36 atoms, 25 k-points, further k-points of its own for the field's response): 81 s on 16 vCPUs (AMD EPYC).", "pydefect, finite-size charge corrections, 17 runs: 2 to 5 s each on 4 vCPUs, summing to 53 s.", "Its runs, timed or not, include those on the perfect crystal, and any on an element, but not those behind its hull of competing phases."]}}